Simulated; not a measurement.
{"formula": "KZn4(BO3)3", "space_group": "P2/c", "property": "relaxed structure and ground state", "method": {"name": "rev-vdW-DF2", "program": "VASP 6.6.1", "in_general": "The crystal is relaxed with density functional theory in VASP, a plane-wave PAW code, using rev-vdW-DF2, a nonlocal van der Waals functional, with spin. DFT starts from a learned potential's guess (PET-MAD or PET-OMat) where that lies near the starting structure, and from the starting structure too where the guess goes far. A few collinear magnetic orders are tried wherever a moment survives, and the relaxation keeps the starting symmetry unless such an order lowers it. All this is at 0 K, for perfectly ordered crystals, without zero-point energy, spin–orbit coupling or a Hubbard U. VASP gives the energies, forces and stresses, and our own optimiser moves the atoms and the cell, with the stress corrected for the finite cutoff."}, "structure": {"cell": {"a": 6.902, "b": 5.019, "c": 12.514, "beta": 92.54}, "sites": [["K", "2e", 0, 0.209, 0.25], ["Zn", "4g", 0.2066, 0.3369, 0.5605], ["Zn", "4g", 0.4881, 0.1537, 0.1226], ["B", "2f", 0.5, 0.6577, 0.25], ["B", "4g", 0.1865, 0.1521, 0.9484], ["O", "2f", 0.5, 0.3814, 0.25], ["O", "4g", 0.0408, 0.253, 0.885], ["O", "4g", 0.2542, 0.1102, 0.4325], ["O", "4g", 0.2737, 0.2947, 0.0334], ["O", "4g", 0.4074, 0.2051, 0.667]], "relaxed_in": "rev-vdW-DF2", "starting_structure": "a measured one from the Crystallography Open Database", "before_relaxation": {"space_group": "P2/c", "cell": {"a": 6.882, "b": 4.994, "c": 12.575, "beta": 92.95}, "sites": [["K", "2e", 0, 0.2044, 0.25], ["Zn", "4g", 0.2083, 0.3351, 0.5602], ["Zn", "4g", 0.4894, 0.1532, 0.1239], ["B", "2f", 0.5, 0.6592, 0.25], ["B", "4g", 0.1901, 0.1554, 0.9513], ["O", "2f", 0.5, 0.3815, 0.25], ["O", "4g", 0.0417, 0.2567, 0.8897], ["O", "4g", 0.2575, 0.1056, 0.4347], ["O", "4g", 0.2755, 0.2961, 0.035], ["O", "4g", 0.4067, 0.204, 0.668]]}}, "values": {"volume_Å3_per_atom": 12.74, "density_g_per_cm3": 3.66, "formation_energy_eV_per_atom": -2.05, "band_gap_eV": 2.8, "least_direct_gap_eV": 2.85, "magnetic_order": "none"}, "measured": ["Measured at an unlisted temperature: a = 6.882 Å, b = 4.994 Å, c = 12.575 Å and β = 92.95° (Chen et al., Solid State Sciences, 2004; COD 1510922). The relaxed volume is 0.3% larger. In the measured cell, the relaxed fractional coordinates put every atom within 0.07 Å of its measured place."], "notes_on_the_results": {"notes": ["Relaxed KZn₄(BO₃)₃: space group P2/c, 34 atoms in the primitive cell, 12.74 Å³ per atom, 3.66 g/cm³", "Neighbours: K has 10 O at 2.86 to 3.56 Å [2 more O at 3.68 Å]. Zn1 and Zn2 have 4 O at 1.91 to 2.00 Å [ZnO₄ tetrahedron, angles 102 to 121°]. B1 and B2 have 3 O at 1.35 to 1.41 Å. O1 has 1 B at 1.39 Å, 2 Zn at 1.96 Å and 2 K at 3.56 Å. O2 has 1 B at 1.35 Å, 1 Zn at 1.91 Å (B–O–Zn 122°) and 2 K at 2.88 and 3.19 Å. O3 has 1 B at 1.41 Å, 2 Zn at 1.95 and 2.00 Å and 1 K at 2.86 Å. O4 has 1 B at 1.40 Å, 2 Zn at 1.94 and 1.95 Å and 1 K at 3.40 Å. O5 has 1 B at 1.38 Å and 2 Zn at 1.97 and 1.99 Å. The shortest Zn–Zn distance is 3.19 Å, K–B 3.29 Å and K–Zn 3.63 Å.", "Formation energy: −2.050 eV per atom, from bcc K (space group Im-3m), hcp Zn (space group P6_3/mmc), α-rhombohedral B (space group R-3m) and O₂ molecules.", "Magnetism: no moments survive from a start with parallel spins.", "Band gap (rev-vdW-DF2): 2.80 eV, indirect, from the zone-boundary point k = (0.5, 0.5, 0) to Γ. The least direct gap is 2.85 eV, at Γ. Here k is in the reciprocal axes of the conventional cell."]}, "run_times": {"this_calculation": ["The learned potential PET-MAD, first guess at the structure, which DFT may not use (34 atoms): 19 s on 4 vCPUs (Intel Xeon).", "VASP, rev-vdW-DF2 single point, 2 runs (34 atoms): 2.3 min (12 k-points, spin-polarised, light settings) and 4.4 min (48 k-points) on 32 vCPUs (AMD EPYC).", "The learned potential PET-OMat, finite-difference Hessian to precondition DFT's relaxation (34 atoms): 16 s on 4 vCPUs (Intel Xeon).", "VASP, rev-vdW-DF2 relaxation (34 atoms, 12 k-points, 3 steps): 4.4 min on 32 vCPUs (AMD EPYC).", "VASP, rev-vdW-DF2 single point with band energies (34 atoms, 24 k-points, bands at 97 k-points): 8.9 min on 32 vCPUs (Intel Xeon).", "Together these used 11 vCPU-hours."]}}